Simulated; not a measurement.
{"series": "Guests put into the same voids of amorphous W₃₆Si₁₄N₅₀, in which only the guest changes", "guest": "Mo", "host": "amorphous W₃₆Si₁₄N₅₀", "what": "One extra Mo atom, put in turn into each cell's roomiest void and the roomiest that lies 4.5 Å or more from that, and the lowest way that was found out of the place in which it comes to rest. That can be the site of a host atom, which it has pushed away. These are single hops, often uphill or with neighbours moving too, and not a path across the film.", "method": "Plane-wave PAW DFT in our DFT code, in neutral cells at the host's own lattice, with a Gaussian smearing of 0.1 eV and no vibrational terms. r²SCAN relaxed the atoms to about 0.025 eV/Å, and ran climbing-image elastic bands to 0.06, at the one k-point (¼, ¼, ¼) and without the program's default test that a top has only one unstable direction. Its energies are single points with a search for lower electronic states, on a shifted 2×2×2 mesh, with a smooth cutoff centred on 510 eV, and are extrapolated to no smearing. PBEsol and RPBE have the same structures, scaled to the host's volume in that functional, with no relaxation or search of their own, so a very low barrier can come out negative. They start from r²SCAN's state, or for a foreign guest from V to Ni afresh, with a moment on it.", "search": "The learned potential PET-MAD-S 1.6 let the guest fall, up to six times, to any lower state that it found within 2 Å or behind a barrier under 0.3 eV. It then pulled it in up to 16 directions until it rested in a well 2 Å or more away, and relaxed up to six of those paths. r²SCAN ran up to four of the lowest. From r²SCAN's start, another learned potential then made bands to up to 32 points around the guest, and r²SCAN ran up to three of the lowest. Where r²SCAN met a lower start, both searches proposed again from there, for up to six rounds in all. r²SCAN's lowest band from the last start that moves the guest 1.8 Å or more is given, with any that ends in a well preferred. In 3 of the voids a like guest's result pointed to a much lower path or site, so its path, or its whole structure with this guest in its place, was tried too, with more rounds from any lower start. ", "definitions": "The solution energy is the cell's with the guest, less the host's and that of an atom of the guest's element. Where the host relaxed to a lower state once the guest was taken out, that state is the reference (host_settled_by_eV). The barrier is the path's top over its start, and the top over the element is the sum of those two. Any settling of the glass along the path counts in its top and end. Where the guest's resting place includes the chief moves of a still lower state, which the same cell reached once a guest was taken out in another run, that one is the reference (host_settled_in_another_run_by_eV). An element's reference is its crystal, relaxed in each functional: body-centred cubic Mo. A rate is (kT/h) exp(−barrier/kT), with that prefactor assumed, for a guest that is already at the start. It ignores the hop back, and so is no rate of diffusion. Neighbours lie within 0.45 Å of the sum of the two covalent radii. Charges and volumes are Bader's, and are null where the program warned of unstable basins at or beside the guest, and for Be, whose charges proved erratic. Moments are Hirshfeld's, and in a host that is otherwise no magnet a small one on the cell alone may be an artefact. atoms_near lists those within 3.6 Å of the guest, by their x, y and z from it in Å. band is at the one k-point, and gives each image's distance of the guest from its start in Å, and its energy in eV. Of the other bands, an unfinished one was usually stopped as too high, so its top is no saddle, and one to no well ends under 0.05 eV below its top. band's_warnings are the program's own codes. estimated_change_at_a_relaxed_volume_eV comes from the pressures and the bulk modulus, and isn't included in any value.", "lab_check": "This missed its check. It rests on three loose measurements of Cu's activation energy, with a mark of 25% on average. The last probably includes the energy of solution, and our mean top over the element is 58% under it. We found no value that we could use for amorphous Ta–N, Ta–Si–N, Ti–Si–N, W–N or a carbide. In 32 scored cases in metallic glasses the same barrier was on average 53% off, and too low in all. So these single hops' barriers and rates shouldn't be taken for those of long-range diffusion. No solution energy was checked.", "known_errors": "Sites differ, so in nitrides and carbides a case's mean solution energy has a standard error of about 0.24 eV (34% of its typical size), and its mean barrier one of 0.23 eV (18%). In other hosts those are 0.16 eV (26%) and 0.18 eV (16%). A missed path leaves a barrier too high, and a missed site leaves a solution energy too high and usually its barrier too low. A settling of the glass that no run exposed counts as binding, and leaves a solution energy too low. The later rounds of the search lowered the first round's top by over 0.1 eV in 161 of 791 voids. In 5% of hops the motion across the top is chiefly the host's, so the barrier of the guest's own step may differ. In 15 cases, a search twice as hard from another seed moved 90 solution energies by a mean of 0.24 eV (31% of their mean size): 22 down and 14 up by over 0.1 eV, and at worst by 2.0. It moved 88 barriers by a mean of 0.29 eV (22% of their mean size): 22 down and 24 up by over 0.1 eV, and at worst by 2.5. It moved those 15 cases' mean barriers by a mean of 0.16 eV (12% of their mean size). Going from the one k-point to the mesh moved 1309 barriers of voids and vacancies by a mean of 0.05 eV (5% of their mean size), and a 3×3×3 mesh then moved 16 voids' barriers by a mean of 0.02 eV (1% of their mean size). VASP's r²SCAN, on the same structures, differed from 23 barriers by a mean of 0.005 eV (0.5% of their mean size). The test of a top's order left 13 voids' barriers unchanged, 12 of them in metallic glasses. Three more, in trial cells of nitrides, gave no comparison, as the repeat found a lower start. No larger cell was tried.", "the_host": {"cells": "3 periodic cells with no surface, chosen from four or five for a low energy and no strong Bragg peak, though so small a cell can be partly ordered or demixed. Learned potentials quenched them from the melt (NEP89, under 1 GPa, at about 100 K/ps; PET-MAD-S 1.6 at about 200 K/ps), with springs to keep hot anions from pairing. The learned PET-MAD-S 1.6 annealed each briefly and kept whichever of 410 or more local disturbances, swaps of unlike atoms among them, lowered it, and r²SCAN relaxed it to about zero stress. Such a glass can still settle further, and a deposited film can be more porous, less pure or crystalline.", "atoms_in_a_cell": {"N": 56, "Si": 16, "W": 40}, "in_r²SCAN_without_spin": {"density_g_cm3": 10.64, "one_cell's_rough_bulk_modulus_GPa": 210, "states_at_the_Fermi_level_per_eV_and_atom": 0.23}}, "over_the_voids": {"solution_energy_eV": {"count": 6, "mean": {"r²SCAN": 0.29, "PBEsol": 0.13, "RPBE": 0.7}, "r²SCAN's_range": [-0.55, 1.27], "r²SCAN's_standard_error": 0.33, "methods'_agreement_beyond_0.05_eV": {"on_each_member's_sign": {"agree": 3, "disagree": 3}, "on_each_pair's_order": {"agree": 12, "disagree": 2, "too_close_to_tell": 1}}}, "barrier_eV": {"count": 6, "mean": {"r²SCAN": 1.53, "PBEsol": 1.55, "RPBE": 1.44}, "r²SCAN's_range": [0.54, 2.35], "r²SCAN's_standard_error": 0.24, "methods'_agreement_beyond_0.05_eV": {"on_each_member's_sign": {"agree": 6, "disagree": 0}, "on_each_pair's_order": {"agree": 12, "disagree": 3}}}, "top_over_the_element_eV": {"count": 6, "mean": {"r²SCAN": 1.82, "PBEsol": 1.68, "RPBE": 2.14}, "r²SCAN's_range": [3.0], "r²SCAN's_standard_error": 0.28, "methods'_agreement_beyond_0.05_eV": {"on_each_member's_sign": {"agree": 6, "disagree": 0}, "on_each_pair's_order": {"agree": 10, "disagree": 4, "too_close_to_tell": 1}}}}, "voids": [{"cell": 1, "doubts": ["Some of these results are doubtful; see the notes after them."], "solution_energy_eV": {"r²SCAN": 1.27, "PBEsol": 1.43, "RPBE": 1.62}, "barrier_eV": {"r²SCAN": 0.54, "PBEsol": 0.27, "RPBE": 0.48}, "top_over_the_element_eV": {"r²SCAN": 1.8, "PBEsol": 1.7, "RPBE": 2.1}, "end_over_start_eV": {"r²SCAN": 0.06, "PBEsol": -0.25, "RPBE": 0.1}, "log10_of_the_hop's_rate_per_s": {"100 °C": {"r²SCAN": 5.6, "PBEsol": 9.3, "RPBE": 6.4, "spread": 3.7}, "400 °C": {"r²SCAN": 9.1, "PBEsol": 11.1, "RPBE": 9.5, "spread": 2.0}}, "in_r²SCAN": {"start's_distance_from_the_void_Å": 1.3, "at_the_start": {"neighbours": {"N": {"count": 4, "shortest_Å": 2.05, "mean_Å": 2.18}, "Si": {"count": 1, "shortest_Å": 2.95, "mean_Å": 2.95}, "W": {"count": 3, "shortest_Å": 2.65, "mean_Å": 2.82}}, "charge_e": 1.28, "volume_Å³": 16.8, "moment_μB": 0.9, "cell's_moment_μB": 0.4, "moment's_size_in_each_method_μB": {"r²SCAN": 0.9, "PBEsol": 0.5, "RPBE": 0.7}, "atoms_near": "N -0.86 0.79 1.68; N -1.60 0.30 -1.24; N 0.21 -1.80 -1.35; N 2.24 -0.16 -0.74; W -0.53 2.15 -1.47; W -0.32 -0.36 -2.69; Si 1.96 -1.79 -1.27; W 0.66 2.26 1.97; N 0.40 3.07 0.01; Si 3.24 0.80 0.32; N 2.49 1.34 1.79; Si 0.06 -3.33 -0.48; N -1.16 -3.11 0.66"}, "host_atoms_displaced_over_1_Å_at_the_start": {"W": 1}, "rise_in_the_cell's_pressure_on_insertion_GPa": 0.79, "estimated_change_at_a_relaxed_volume_eV": {"solution_energy": -0.01, "barrier": -0.01}, "at_the_top": {"neighbours": {"N": {"count": 3, "shortest_Å": 1.93, "mean_Å": 1.99}, "W": {"count": 5, "shortest_Å": 2.77, "mean_Å": 3.11}}, "charge_e": 1.36, "volume_Å³": 18.7, "moment_μB": 1.2, "cell's_moment_μB": 1.0, "moment's_size_in_each_method_μB": {"r²SCAN": 1.2, "PBEsol": 0.0, "RPBE": 0.8}, "atoms_near": "N -0.46 0.45 -1.82; N 0.58 0.73 1.73; N -1.84 0.93 0.18; W 0.78 2.10 -1.63; N 1.50 -1.80 -1.58; W -0.95 2.19 1.75; W 0.98 -0.40 -2.87; W -1.74 -0.83 -2.47; N 0.15 -3.14 0.43; N 1.82 2.95 -0.13; W 2.07 2.28 1.86"}, "moving_most_across_the_top": "the guest", "at_the_end": {"neighbours": {"N": {"count": 4, "shortest_Å": 1.81, "mean_Å": 2.09}, "W": {"count": 3, "shortest_Å": 2.87, "mean_Å": 3.11}}, "volume_Å³": 15.6, "moment_μB": 0.0}, "jump_Å": 2.25, "neighbours_left_behind": 6, "other_atoms_that_moved_over_1_Å": [], "band": [[0.0, 0.0], [0.3, 0.0], [1.1, 0.05], [1.1, 0.35], [1.2, 0.31], [1.1, 0.51], [1.4, 0.63], [1.9, 0.33], [2.4, 0.16], [2.4, 0.11], [2.2, 0.04]], "band's_warnings": ["neb_end_point"], "other_bands'_tops_eV": ["0.72", "1.50 (unfinished)", "2.14 (unfinished)"], "moved_with_spin": false, "rise_in_the_cell's_pressure_from_start_to_top_GPa": 0.23}, "notes_on_the_results": {"doubts": ["The guest's searched moment is over 1 μB from its moment under the settings in which the atoms were moved."]}}, {"cell": 1, "solution_energy_eV": {"r²SCAN": 1.24, "PBEsol": 0.96, "RPBE": 1.56}, "barrier_eV": {"r²SCAN": 1.76, "PBEsol": 1.8, "RPBE": 1.38}, "top_over_the_element_eV": {"r²SCAN": 3.0, "PBEsol": 2.75, "RPBE": 2.95}, "end_over_start_eV": {"r²SCAN": 0.49, "PBEsol": 0.33, "RPBE": 0.07}, "log10_of_the_hop's_rate_per_s": {"100 °C": {"r²SCAN": -10.9, "PBEsol": -11.4, "RPBE": -5.8, "spread": 5.6}, "400 °C": {"r²SCAN": -0.1, "PBEsol": -0.3, "RPBE": 2.8, "spread": 3.1}}, "in_r²SCAN": {"start's_distance_from_the_void_Å": 0.4, "at_the_start": {"neighbours": {"N": {"count": 5, "shortest_Å": 1.97, "mean_Å": 2.26}, "Si": {"count": 1, "shortest_Å": 2.76, "mean_Å": 2.76}, "W": {"count": 4, "shortest_Å": 2.6, "mean_Å": 2.88}}, "charge_e": 1.15, "volume_Å³": 13.9, "moment_μB": 0.0}, "host_atoms_displaced_over_1_Å_at_the_start": {}, "rise_in_the_cell's_pressure_on_insertion_GPa": 0.57, "estimated_change_at_a_relaxed_volume_eV": {"solution_energy": -0.01, "barrier": -0.08}, "at_the_top": {"neighbours": {"N": {"count": 4, "shortest_Å": 1.96, "mean_Å": 2.21}, "Si": {"count": 2, "shortest_Å": 2.54, "mean_Å": 2.72}, "W": {"count": 5, "shortest_Å": 2.61, "mean_Å": 2.96}}, "charge_e": 1.04, "volume_Å³": 15.0, "moment_μB": 0.0, "cell's_moment_μB": 0.3, "atoms_near": "N 1.20 0.97 1.20; N -0.82 -2.10 -0.31; N 0.11 -0.45 -2.26; N -2.07 0.13 -1.01; Si -1.29 -1.31 -1.75; W 2.27 1.18 -0.51; W -0.99 -1.33 2.10; N 0.76 2.17 -1.66; W 1.67 -0.77 2.17; Si -2.82 -0.38 0.52; W -0.04 1.62 2.63; Si 0.20 1.13 -2.88; N 0.66 -2.48 2.34; W 3.27 -1.42 -0.41; N -0.08 3.38 1.20"}, "moving_most_across_the_top": "N, 4.1 Å from the guest", "at_the_end": {"neighbours": {"N": {"count": 5, "shortest_Å": 2.05, "mean_Å": 2.23}, "Si": {"count": 1, "shortest_Å": 2.69, "mean_Å": 2.69}, "W": {"count": 7, "shortest_Å": 2.62, "mean_Å": 2.85}}, "charge_e": 1.04, "volume_Å³": 12.2, "moment_μB": 0.0}, "jump_Å": 3.52, "neighbours_left_behind": 7, "other_atoms_that_moved_over_1_Å": [], "band": [[0.0, 0.0], [0.2, 0.81], [0.7, 1.38], [0.8, 1.37], [1.4, 1.24], [1.7, 1.68], [2.2, 1.36], [3.0, 0.82], [3.2, 0.83], [3.2, 1.0], [3.5, 0.53]], "other_bands'_tops_eV": ["1.68", "1.72", "2.09", "2.64 (unfinished)", "2.65 (unfinished)"], "moved_with_spin": false, "rise_in_the_cell's_pressure_from_start_to_top_GPa": 1.54}}, {"cell": 2, "took_the_site_of_a_host_atom": "W", "doubts": ["Some of these results are doubtful; see the notes after them."], "solution_energy_eV": {"r²SCAN": 0.05, "PBEsol": -0.06, "RPBE": 0.55}, "barrier_eV": {"r²SCAN": 1.46, "PBEsol": 1.67, "RPBE": 1.62}, "top_over_the_element_eV": {"r²SCAN": 1.51, "PBEsol": 1.61, "RPBE": 2.18}, "end_over_start_eV": {"r²SCAN": 1.24, "PBEsol": 1.35, "RPBE": 1.51}, "log10_of_the_hop's_rate_per_s": {"100 °C": {"r²SCAN": -6.9, "PBEsol": -9.7, "RPBE": -9.0, "spread": 2.8}, "400 °C": {"r²SCAN": 2.2, "PBEsol": 0.6, "RPBE": 1.0, "spread": 1.6}}, "in_r²SCAN": {"start's_distance_from_the_void_Å": 2.4, "at_the_start": {"neighbours": {"N": {"count": 5, "shortest_Å": 2.06, "mean_Å": 2.24}, "Si": {"count": 2, "shortest_Å": 2.56, "mean_Å": 2.74}, "W": {"count": 5, "shortest_Å": 2.62, "mean_Å": 2.98}}, "charge_e": null, "moment_μB": 0.0}, "host_atoms_displaced_over_1_Å_at_the_start": {"W": 1}, "rise_in_the_cell's_pressure_on_insertion_GPa": 0.17, "estimated_change_at_a_relaxed_volume_eV": {"solution_energy": 0.0, "barrier": 0.0}, "at_the_top": {"neighbours": {"N": {"count": 5, "shortest_Å": 2.1, "mean_Å": 2.21}, "Si": {"count": 3, "shortest_Å": 2.74, "mean_Å": 2.85}, "W": {"count": 2, "shortest_Å": 2.66, "mean_Å": 3.05}}, "charge_e": 1.56, "volume_Å³": 14.4, "moment_μB": 1.3, "cell's_moment_μB": 1.4, "moment's_size_in_each_method_μB": {"r²SCAN": 1.3, "PBEsol": 0.8, "RPBE": 1.0}, "atoms_near": "N 0.94 -1.87 0.11; N -1.61 1.27 -0.74; N -1.13 -0.46 1.82; N 1.97 0.34 -1.07; N -0.27 -0.70 -2.17; W 0.76 -1.53 2.04; Si -1.35 0.62 -2.30; Si 2.12 -1.46 -1.09; N 0.24 2.80 0.55; Si -1.47 2.63 0.30; W 1.54 0.81 -2.97; Si -2.42 0.65 2.38; N -1.28 -3.17 -0.92; Si -3.50 -0.69 -0.02"}, "moving_most_across_the_top": "the guest", "at_the_end": {"neighbours": {"N": {"count": 5, "shortest_Å": 2.2, "mean_Å": 2.31}, "Si": {"count": 2, "shortest_Å": 2.87, "mean_Å": 2.9}, "W": {"count": 4, "shortest_Å": 2.58, "mean_Å": 3.0}}, "charge_e": null, "moment_μB": 1.2, "cell's_moment_μB": 1.0, "moment's_size_in_each_method_μB": {"r²SCAN": 1.2, "PBEsol": 0.0, "RPBE": 0.7}}, "jump_Å": 2.51, "neighbours_left_behind": 8, "other_atoms_that_moved_over_1_Å": [], "band": [[0.0, 0.0], [0.3, 0.35], [1.0, 1.34], [1.6], [2.0, 1.69], [2.3, 1.44], [2.5, 1.31]], "other_bands'_tops_eV": ["1.72", "2.83 (unfinished)", "3.84 (unfinished)"], "moved_with_spin": false, "rise_in_the_cell's_pressure_from_start_to_top_GPa": -0.22}, "notes_on_the_results": {"doubts": ["The single points' electronic states put r²SCAN's barrier about 0.3 eV lower than those in which the atoms were moved."]}}, {"cell": 2, "doubts": ["Some of these results are doubtful; see the notes after them."], "solution_energy_eV": {"PBEsol": -0.31, "RPBE": 0.47}, "barrier_eV": {"r²SCAN": 1.67, "PBEsol": 2.13, "RPBE": 2.13}, "top_over_the_element_eV": {"r²SCAN": 1.84, "PBEsol": 1.82, "RPBE": 2.6}, "end_over_start_eV": {"r²SCAN": 1.35, "PBEsol": 1.33, "RPBE": 1.56}, "log10_of_the_hop's_rate_per_s": {"100 °C": {"r²SCAN": -9.6, "PBEsol": -15.9, "RPBE": -15.9, "spread": 6.3}, "400 °C": {"r²SCAN": 0.7, "PBEsol": -2.8, "RPBE": -2.8, "spread": 3.5}}, "host_settled_by_eV": {"r²SCAN": 0.07}, "in_r²SCAN": {"start's_distance_from_the_void_Å": 1.1, "at_the_start": {"neighbours": {"N": {"count": 4, "shortest_Å": 1.98, "mean_Å": 2.12}, "Si": {"count": 1, "shortest_Å": 2.55, "mean_Å": 2.55}, "W": {"count": 7, "shortest_Å": 2.85, "mean_Å": 3.14}}, "charge_e": 1.35, "volume_Å³": 13.8, "moment_μB": 0.0, "atoms_near": "N 0.20 0.36 1.93; N -1.85 -0.12 -0.87; N 2.02 -0.28 -0.47; N 0.13 -1.82 -1.48; Si 0.09 2.55 0.11; W 2.41 1.49 0.25; N -2.02 -1.45 1.62; W -0.19 -1.49 2.61; W -2.00 1.93 -1.20; W 2.10 -2.21 -1.03; W -2.06 -1.85 -1.66; N 0.73 0.64 -3.09; W -1.45 1.37 2.64; W -3.20 0.15 0.98; N -0.54 3.12 1.69"}, "host_atoms_displaced_over_1_Å_at_the_start": {}, "rise_in_the_cell's_pressure_on_insertion_GPa": -0.06, "estimated_change_at_a_relaxed_volume_eV": {"solution_energy": 0.0, "barrier": 0.0}, "at_the_top": {"neighbours": {"N": {"count": 4, "shortest_Å": 1.8, "mean_Å": 2.0}, "Si": {"count": 1, "shortest_Å": 3.05, "mean_Å": 3.05}, "W": {"count": 6, "shortest_Å": 2.75, "mean_Å": 3.04}}, "charge_e": 1.61, "volume_Å³": 12.8, "moment_μB": 0.0, "cell's_moment_μB": 0.5, "atoms_near": "N -0.62 0.90 -1.43; N -0.47 -1.96 0.10; N -0.70 -0.01 1.95; N 1.74 -0.67 -0.96; W -2.18 -1.27 1.09; W -1.46 -1.47 -2.14; W -0.83 2.80 -0.76; Si 0.81 -2.79 0.93; N -2.78 -0.92 -0.89; W -1.73 1.81 1.78; Si 0.85 2.91 1.04; W 1.24 -0.17 2.96; W 1.54 0.07 -2.84; N 0.37 -1.67 -2.77; N 1.60 1.78 2.30; N 1.01 -2.22 2.56; N -3.29 0.36 1.27"}, "moving_most_across_the_top": "W, 3.0 Å from the guest", "at_the_end": {"neighbours": {"N": {"count": 5, "shortest_Å": 1.85, "mean_Å": 2.06}, "W": {"count": 6, "shortest_Å": 2.78, "mean_Å": 3.04}}, "volume_Å³": 12.0, "moment_μB": 0.0}, "jump_Å": 2.37, "neighbours_left_behind": 6, "other_atoms_that_moved_over_1_Å": ["W 1.9", "N 1.2", "N 1.2"], "band": [[0.0, 0.0], [0.5, 0.17], [0.9, 0.41], [0.8, 0.63], [1.2, 0.95], [1.6, 0.79], [1.9, 1.64], [1.9, 1.25], [2.1, 1.53], [2.4, 1.4], [2.4, 1.39]], "band's_warnings": ["neb_end_point"], "other_bands'_tops_eV": ["2.43", "2.55", "2.59", "1.50 (to no well)", "2.57 (unfinished)", "3.46 (unfinished)"], "moved_with_spin": false, "rise_in_the_cell's_pressure_from_start_to_top_GPa": -0.66}, "notes_on_the_results": {"doubts": ["The motion across the top is chiefly that of other atoms, so the barrier of the hopping atom's own step may differ."]}}, {"cell": 3, "doubts": ["Some of these results are doubtful; see the notes after them."], "solution_energy_eV": {"r²SCAN": -0.55, "PBEsol": -0.65, "RPBE": 0.06}, "end_over_start_eV": {"PBEsol": 0.88, "RPBE": 0.69}, "log10_of_the_hop's_rate_per_s": {"100 °C": {"r²SCAN": -6.1, "PBEsol": -3.2, "RPBE": -1.6, "spread": 4.5}, "400 °C": {"r²SCAN": 2.6, "PBEsol": 4.2, "RPBE": 5.1, "spread": 2.5}}, "host_settled_by_eV": {"r²SCAN": 0.78}, "in_r²SCAN": {"start's_distance_from_the_void_Å": 0.7, "at_the_start": {"neighbours": {"N": {"count": 4, "shortest_Å": 1.98, "mean_Å": 2.07}, "W": {"count": 6, "shortest_Å": 2.62, "mean_Å": 3.16}}, "charge_e": 1.56, "volume_Å³": 14.2, "moment_μB": 0.8, "cell's_moment_μB": 0.7, "moment's_size_in_each_method_μB": {"r²SCAN": 0.8, "PBEsol": 0.0, "RPBE": 0.5}, "atoms_near": "N -0.53 -1.73 -0.82; N -1.52 0.35 1.29; N 2.10 0.21 0.30; N -1.44 0.63 -1.47; W -0.18 -2.40 1.03; W -3.02 -0.39 0.15; N -0.53 3.04 -0.38; Si 2.60 1.86 0.28; W -1.89 -1.24 -2.34; W 2.36 -1.56 1.62; W -0.61 2.42 -2.21; N -2.32 -2.18 1.01; W 3.14 -1.09 -0.94; N 2.21 -0.77 -2.56; N -0.04 -1.79 3.01; N 1.65 2.82 1.32"}, "host_atoms_displaced_over_1_Å_at_the_start": {}, "rise_in_the_cell's_pressure_on_insertion_GPa": -0.42, "estimated_change_at_a_relaxed_volume_eV": {"solution_energy": 0.01, "barrier": -0.02}, "at_the_top": {"neighbours": {"N": {"count": 4, "shortest_Å": 1.93, "mean_Å": 2.18}, "W": {"count": 6, "shortest_Å": 2.64, "mean_Å": 3.04}}, "charge_e": 1.32, "volume_Å³": 15.0, "moment_μB": 0.8, "cell's_moment_μB": 0.6, "moment's_size_in_each_method_μB": {"r²SCAN": 0.8, "PBEsol": 0.2, "RPBE": 0.6}, "atoms_near": "N 1.20 0.76 -1.29; N -1.97 -0.20 0.52; N 1.10 1.26 1.33; N 1.85 -1.84 -0.09; W 2.55 -0.15 0.67; W -1.28 -1.12 2.18; W 1.16 -0.34 2.73; W -2.87 0.08 -1.29; N -1.63 0.09 -2.87; N -2.51 2.01 -0.75; W -0.93 -1.84 -2.59; Si -1.01 -3.17 -0.29; W 0.15 1.00 -3.22; N 0.37 -2.29 2.47; Si 1.43 2.98 1.33"}, "moving_most_across_the_top": "the guest", "at_the_end": {"neighbours": {"N": {"count": 3, "shortest_Å": 1.94, "mean_Å": 2.06}, "Si": {"count": 1, "shortest_Å": 2.72, "mean_Å": 2.72}, "W": {"count": 8, "shortest_Å": 2.69, "mean_Å": 3.08}}, "charge_e": 1.18, "volume_Å³": 14.0, "moment_μB": 0.0}, "jump_Å": 2.61, "neighbours_left_behind": 5, "other_atoms_that_moved_over_1_Å": [], "band": [[0.0, 0.0], [0.4, 0.36], [0.9, 0.48], [1.1, 0.58], [1.3, 0.66], [1.4, 0.83], [1.6, 0.99], [2.0, 1.5], [2.4, 1.23], [2.6, 1.01], [2.6, 0.94]], "other_bands'_tops_eV": ["1.50", "1.70", "1.15 (to no well)", "1.36 (to no well)", "1.70 (unfinished)", "1.72 (unfinished)", "1.83 (unfinished)"], "moved_with_spin": false, "rise_in_the_cell's_pressure_from_start_to_top_GPa": 0.78}, "notes_on_the_results": {"doubts": ["The host settled by 0.8 eV around this guest, so its cell is no longer quite the one that other guests met."]}}, {"cell": 3, "doubts": ["Some of these results are doubtful; see the notes after them."], "solution_energy_eV": {"r²SCAN": -0.45, "PBEsol": -0.6, "RPBE": -0.07}, "barrier_eV": {"r²SCAN": 2.35, "PBEsol": 2.25, "RPBE": 1.93}, "top_over_the_element_eV": {"r²SCAN": 1.91, "PBEsol": 1.65, "RPBE": 1.86}, "end_over_start_eV": {"r²SCAN": 1.59, "PBEsol": 1.42, "RPBE": 1.1}, "log10_of_the_hop's_rate_per_s": {"100 °C": {"r²SCAN": -18.9, "PBEsol": -17.4, "RPBE": -13.2, "spread": 5.7}, "400 °C": {"r²SCAN": -4.5, "PBEsol": -3.7, "RPBE": -1.3, "spread": 3.2}}, "host_settled_in_another_run_by_eV": {"r²SCAN": 0.83}, "in_r²SCAN": {"start's_distance_from_the_void_Å": 3.2, "at_the_start": {"neighbours": {"N": {"count": 5, "shortest_Å": 2.04, "mean_Å": 2.13}, "Si": {"count": 2, "shortest_Å": 2.78, "mean_Å": 2.81}, "W": {"count": 5, "shortest_Å": 2.65, "mean_Å": 3.08}}, "charge_e": 1.67, "volume_Å³": 12.0, "moment_μB": 0.3, "cell's_moment_μB": 0.2, "moment's_size_in_each_method_μB": {"r²SCAN": 0.3, "PBEsol": 0.0, "RPBE": 0.0}, "atoms_near": "N 1.77 0.37 0.94; N -0.42 -2.03 -0.40; N 0.81 0.17 -1.95; N -0.86 1.93 -0.10; N -0.23 -0.91 2.06; W -1.09 -0.82 -2.27; W -2.56 0.72 -0.20; Si -1.71 -0.05 2.19; Si 1.33 -0.25 2.50; W -2.53 -1.83 -0.10; Si 0.52 -3.03 -1.44; W 0.41 3.43 -0.05; N -1.31 1.52 2.83; W -0.75 -3.00 1.64"}, "host_atoms_displaced_over_1_Å_at_the_start": {"W": 3}, "rise_in_the_cell's_pressure_on_insertion_GPa": -0.88, "estimated_change_at_a_relaxed_volume_eV": {"solution_energy": 0.01, "barrier": -0.16}, "at_the_top": {"neighbours": {"N": {"count": 4, "shortest_Å": 1.88, "mean_Å": 2.12}, "Si": {"count": 2, "shortest_Å": 2.58, "mean_Å": 2.66}, "W": {"count": 5, "shortest_Å": 2.59, "mean_Å": 3.27}}, "charge_e": 1.49, "volume_Å³": 14.1, "moment_μB": 0.9, "cell's_moment_μB": 1.2, "moment's_size_in_each_method_μB": {"r²SCAN": 0.9, "PBEsol": 0.4, "RPBE": 0.6}}, "moving_most_across_the_top": "the guest", "at_the_end": {"neighbours": {"N": {"count": 4, "shortest_Å": 1.97, "mean_Å": 2.03}, "Si": {"count": 2, "shortest_Å": 2.71, "mean_Å": 2.82}, "W": {"count": 5, "shortest_Å": 2.8, "mean_Å": 2.97}}, "charge_e": 1.56, "volume_Å³": 13.2, "moment_μB": 0.0}, "jump_Å": 2.11, "neighbours_left_behind": 6, "other_atoms_that_moved_over_1_Å": [], "band": [[0.0, 0.0], [0.7, 0.74], [1.3, 0.65], [1.4, 0.72], [1.6, 0.34], [1.5, 0.26], [1.6, 0.25], [0.8, 1.23], [1.2, 2.47], [2.0, 1.93], [2.1, 1.64]], "other_bands'_tops_eV": ["2.66", "2.65 (unfinished)", "2.68 (unfinished)", "2.76 (unfinished)", "3.49 (unfinished)"], "proposed_paths_that_gave_no_band": 1, "moved_with_spin": false, "rise_in_the_cell's_pressure_from_start_to_top_GPa": 2.93}, "notes_on_the_results": {"doubts": ["The single points' electronic states put r²SCAN's barrier about 0.1 eV lower than those in which the atoms were moved."]}}], "run_times": ["a search for paths on the learned potential PET-MAD-S 1.6 (113 atoms): 3,551 s on 16 vCPUs (AMD EPYC).", "r²SCAN relaxations and elastic bands in our DFT code, for a guest in a void, 17 runs (113 atoms): 23 to 313 s each on one H200.", "searches for saddles and their ends with a learned potential, and not DFT, 10 runs (113 atoms): 44 to 98 s each on one shared H100.", "searches for lower electronic states, and single points in r²SCAN, PBEsol and RPBE, in our DFT code, 7 runs (112 to 113 atoms): 36 to 131 s each on one H200.", "a search for paths on the learned potential PET-MAD-S 1.6, 5 runs (113 atoms): 1,236 to 2,903 s each on 4 vCPUs (AMD EPYC, AMD EPYC 9755, Intel Xeon).", "r²SCAN relaxations and elastic bands in our DFT code, for a guest in a void, 9 runs (113 atoms): 23 to 102 s each on one H100.", "searches for lower electronic states, and single points in r²SCAN, PBEsol and RPBE, in our DFT code, 4 runs (112 to 113 atoms): 33 to 129 s each on one H100.", "r²SCAN relaxation of an element's crystal in our DFT code (1 atoms): 9 s on 8 vCPUs (AMD EPYC).", "PBEsol relaxation of an element's crystal in our DFT code (1 atoms): 7 s on 8 vCPUs (AMD EPYC).", "RPBE relaxation of an element's crystal in our DFT code (1 atoms): 6 s on 8 vCPUs (AMD EPYC)."]}